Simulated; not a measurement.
{"formula": "CePO4", "space_group": "P6_222", "property": "lattice thermal conductivity", "of": {"temperature_K": 300}, "method": {"name": "the phonons' Boltzmann equation with three-phonon, four-phonon and isotope scattering but none by spins, and wave-like tunnelling between branches, on forces from r²SCAN+U", "program": "The DFT code, phono3py 4.13 and FourPhonon 1.3, with our own scripts for the force constants", "known_error": "In our test of r²SCAN near 300 K on 44 crystals that are bonded in three dimensions, it lay typically 13% above single crystals' measured values and 50% above polycrystals', and one in ten was off by a factor of 2. None of those was a metal or a magnet, or held hydrogen."}, "notes": ["The crystal is taken as perfectly ordered, and any mixing of its elements on one kind of site, as in a solid solution, would usually lower the conductivity, and greatly if their masses differ widely.", "The conductivity is a mean over directions, for the perfect lattice as it is at 0 K, whether or not that survives to this temperature.", "The force constants were fitted to the forces in 76 randomly displaced supercells, with Born charges found by perturbation theory with PBEsol+U, on the crystal as relaxed in that, with a U of 4 eV on Ce.", "The strongest bonds set the cubic forces' share, which says little of a loosely held atom.", "The carriers' medians are weighted by the heat that each mode carries, and that of the free path needn't be the product of the other two. These medians follow whichever modes still carry the heat, so more scattering can raise them.", "Branches are counted from the lowest at each wavevector.", "The phonons' mesh has 441 wavevectors, and a listed mode's share of the heat is that of all its equivalent wavevectors together. The modes nearest Γ also stand for the longer waves that the mesh misses, so their shares, and those of the lowest frequencies, depend on the mesh.", "Tunnelling between branches is in the conductivity, and is left out of the shares of the heat and of the medians.", "The heat capacity and the diffusivity too are the vibrations' alone.", "Wavevectors q are in the reciprocal axes of the conventional cell.", "The remaining notes are on the crystal's structure and ground state.", "A real form can lie above another if it is made at high pressure or temperature. DFT can also misrank two forms, as r²SCAN puts rutile above anatase, and hcp Co above bcc.", "In our tests on UO₂, CeO₂ and CeF₃, the gap in r²SCAN+U was about 1 to 3 eV too narrow (against the measured gaps in Chen and Kaltsoyannis, J. Phys. Chem. C 126, 11426, 2022; Lukens et al., Chemical Science, 2023; and Itoh et al., Journal of Luminescence, 2009).", "r²SCAN+U can choose the wrong magnetic order, or give one to a crystal that really has none."], "caution": "Some of these results are doubtful; see the notes after them.", "structure": {"cell": {"a": 7.167, "c": 6.445}, "sites": [["Ce", "3c", 0.5, 0, 0], ["P", "3d", 0.5, 0, 0.5], ["O", "12k", 0.1369, 0.4469, 0.3128]], "relaxed_in": "r²SCAN+U (U = 1 eV on Ce)", "starting_structure": "a calculated one from the Materials Project"}, "values": {"conductivity_W_per_m_K": 4.1, "conductivity_by_axis_W_per_m_K": {"a": 3.4, "b": 3.4, "c": 5.6}, "isotopically_pure_conductivity_W_per_m_K": 4.1, "conductivity_in_100_nm_grains_W_per_m_K": 3.0, "conductivity_by_axis_within_one_100_nm_grain_W_per_m_K": {"a": 2.4, "b": 2.4, "c": 4.0}, "frequency_below_which_heat_is_carried_in_100_nm_grains_cm-1": {"50%": 64, "90%": 187}, "percent_of_heat_by_the_lowest_three_branches_in_100_nm_grains": 57, "lattice_thermal_diffusivity_mm2_per_s": 2.3, "isochoric_heat_capacity_MJ_per_m3_K": 1.78, "heat_carriers": {"median_free_path_nm": 29, "median_speed_km_per_s": 2.9, "median_lifetime_ps": 8.4, "percent_of_heat_capacity_that_carries_half_the_heat": 1.4}, "frequency_below_which_heat_is_carried_cm-1": {"50%": 54, "90%": 153}, "percent_of_heat_by_frequency_cm-1": {"0 to 50": 45, "50 to 100": 35, "100 to 150": 9, "150 to 200": 4, "200 to 250": 1, "250 to 300": 1, "300 to 350": 0, "350 to 400": 1, "over 400": 4}, "percent_of_heat_by_branch": {"1": 26, "2": 30, "3": 8, "4": 16, "5": 1, "6": 1, "7 to 54": 18}, "modes_that_carry_the_most_heat": [{"branch": 2, "at": "q = (1/7, 0, 0)", "equivalent_wavevectors": 6, "frequency_cm-1": 23, "speed_km_per_s": 2.9, "lifetime_ps": 93, "percent_of_heat": 7.8}, {"branch": 4, "at": "q = (1/7, 0, 1/9)", "equivalent_wavevectors": 12, "frequency_cm-1": 58, "speed_km_per_s": 5.7, "lifetime_ps": 8.9, "percent_of_heat": 4.7}, {"branch": 4, "at": "q = (1/7, 0, 0)", "equivalent_wavevectors": 6, "frequency_cm-1": 47, "speed_km_per_s": 5.7, "lifetime_ps": 13, "percent_of_heat": 4.1}, {"branch": 2, "at": "q = (1/7, 0, 1/9)", "equivalent_wavevectors": 12, "frequency_cm-1": 37, "speed_km_per_s": 3.8, "lifetime_ps": 16, "percent_of_heat": 3.5}, {"branch": 1, "at": "q = (0, 0, 1/9)", "equivalent_wavevectors": 2, "frequency_cm-1": 17, "speed_km_per_s": 2.9, "lifetime_ps": 160, "percent_of_heat": 3.3}, {"branch": 1, "at": "q = (2/7, 1/7, 1/9)", "equivalent_wavevectors": 24, "frequency_cm-1": 47, "speed_km_per_s": 3.8, "lifetime_ps": 8.8, "percent_of_heat": 2.9}, {"branch": 2, "at": "q = (0, 0, 1/9)", "equivalent_wavevectors": 2, "frequency_cm-1": 17, "speed_km_per_s": 3.0, "lifetime_ps": 130, "percent_of_heat": 2.8}, {"branch": 1, "at": "q = (1/7, 0, 1/9)", "equivalent_wavevectors": 12, "frequency_cm-1": 26, "speed_km_per_s": 2.2, "lifetime_ps": 26, "percent_of_heat": 2.2}], "heat_capacity_weighted_anharmonic_linewidth_percent_of_frequency": 1.8, "cubic_forces_at_classical_thermal_displacements_percent_of_harmonic": 13, "four_phonon_percent_of_heat_carrying_phonons_scattering": 9, "tunnelling_percent_of_conductivity": 6}, "measured": ["Measured on CePO4 (monazite, P21/c): thermal conductivity 3.08 W/(m K) (298 K).", "Measured on CePO4 (P21/c): thermal conductivity 3.14 W/(m K) (polycrystal, 298 K, from thermal diffusivity)."], "ground_state": {"method": "r²SCAN+U", "program": "dft", "energy_above_hull_meV_per_atom": 30, "magnetic_order": "ferrimagnetic", "kind_of_order_is_decided_in_this_method": false}, "notes_on_the_results": {"notes": ["The forces are those of the ferrimagnetic state that was calculated, at 0 K. Its spins or orbitals then have less symmetry than the crystal, so the fit averages the force constants over their domains, and misses the harmonic forces by 0.6%. Heat that the spins carry is left out, and so is their scattering of phonons. That scattering would lower the lattice's part, above all where the spins are disordered. In our test at 300 K, MnF₂, MnO and MnTe, and NiO and Fe₂O₃ with a U, came out at 0.7 to 1.4 times their measured conductivities, but Cr₂O₃ at 3.4 times.", "The conductivity would be 11% higher without four-phonon scattering, and unchanged in the relaxation-time approximation.", "Our own correction for the longest sound waves, which phono3py's mesh samples poorly, gives 11% of the conductivity.", "The grains' walls are taken to scatter every phonon. The conductivity in grains includes 0.25 W/(m K) of tunnelling, which was calculated again with the walls' scattering added to the modes' widths. The values by axis within one grain include tunnelling.", "Tunnelling isn't calculated again for the mean values without four-phonon scattering and with one isotope of each element, but is held at 0.25 W/(m K).", "By the fitted force constants, the lowest optical mode at Γ is 35 cm⁻¹, moving the atoms mostly perpendicular to c, with 40% of its kinetic energy on O, 39% on Ce and 21% on P; and the lowest mode of the waves that double the cell, at M, is 22 cm⁻¹, moving the atoms mostly perpendicular to c, with 53% of its kinetic energy on Ce, 31% on O and 16% on P. Under 40 cm⁻¹ the fit can be off by tens of cm⁻¹, and can hide a weak instability. A mode can be low because its atoms are heavy, so these shares needn't show which atom is held most loosely.", "A separate calculation of its harmonic spectrum, by frozen waves, found no imaginary mode at its own wavevectors.", "The remaining notes are on the crystal's structure and ground state.", "The crystal lies 30 meV per atom above another structure of this formula, a measured one (COD 9001648) in space group P2_1/c.", "The magnetic order is undecided, since the lowest states are too close to rank with confidence.", "The gap depends on the order: in r²SCAN+U and on the same k-points, another state, with opposed spins and no net moment, has a gap that is 0.08 eV wider."]}, "run_times": {"this_property": ["Drawing of randomly displaced supercells: 3 s on 4 vCPUs (Intel Xeon).", "r²SCAN+U single point, 81 runs (spin-polarised): from 1.8 min (54 atoms, 2×2×2 k-mesh) to 28 min (90 atoms, 9 k-points) on 16 vCPUs, summing to 14 h.", "r²SCAN+U single point (90 atoms, 9 k-points, spin-polarised): 39 min on 32 vCPUs (Intel Xeon).", "r²SCAN+U single point, with its SCF unconverged (90 atoms, 9 k-points, spin-polarised): 34 min on 16 vCPUs (Intel Xeon).", "PBEsol+U single point, 5 runs (18 atoms, spin-polarised): from 42 s (3×3×3 k-mesh, light settings) to 6.2 min (4×4×4 k-mesh) on 4 vCPUs (Intel Xeon), summing to 13 min.", "PBEsol+U search for the lowest filling of the orbitals, 2 runs (18 atoms, spin-polarised, light settings): 18 s (8 k-points) and 2.1 min (12 k-points) on 4 vCPUs (Intel Xeon).", "PBEsol+U relaxation (18 atoms, 4×4×4 k-mesh, spin-polarised, 7 steps): 2.1 min on 16 vCPUs (Intel Xeon).", "PBEsol+U single point with band energies, 2 runs (18 atoms, 126 k-points, spin-polarised): 83 s (bands at 33 k-points) and 89 s (bands at 59 k-points) on 16 vCPUs (Intel Xeon).", "PBEsol+U DFPT permittivity and Born charges with their ground state (18 atoms, 36 k-points, spin-polarised): 3.9 min on 16 vCPUs (Intel Xeon).", "phono3py and FourPhonon, phonon Boltzmann transport with three-phonon scattering and randomly sampled four-phonon processes, after a fit of force constants to given forces (18 atoms, 441 three-phonon q-points): 2.5 min on 16 vCPUs (AMD EPYC).", "Together these used 250 vCPU-hours."]}}